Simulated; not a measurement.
{"formula": "CsYbS2", "space_group": "P6_3/mmc", "property": "Bader charges", "method": {"name": "r²SCAN+rVV10, with Bader's analysis of the density", "program": "our DFT code", "known_error": "In our tests on over 100 crystals, our DFT code's and VASP's mean charges of an element differed by 0.01 e in the median, and by about 0.3 e at most, in perchlorates, where our DFT code's match a calculation with all the electrons."}, "notes": ["A Bader charge is not an oxidation state: in a salt it's usually smaller, and in an alloy it also counts how the atoms share the space.", "Our own script averages the atoms' charges, and gives any maximum of the density on a bond between two like atoms of a non-metal or metalloid to those atoms.", "Electrons between the atoms, as in an electride, count as an atom's unless the density has a maximum there.", "The values leave out spin–orbit coupling.", "The remaining notes are on the crystal's structure and ground state.", "r²SCAN binds trivalent Yb too weakly, by about 0.6 eV for each Yb atom beyond its usual error, and divalent YbCl₂ by 0.4, in our tests against measurement. It also puts Yb's filled 4f levels too high, which narrows the gap of a compound of divalent Yb or closes it.", "r²SCAN+rVV10 can give a metal moments that are too large, or that the real one lacks, and can choose the wrong order."], "caution": "The crystal's structure or ground state is in some doubt; see the notes after the results.", "structure": {"cell": {"a": 4.035, "c": 15.827}, "sites": [["Cs", "2c", "1/3", "2/3", 0.25], ["Yb", "2a", 0, 0, 0], ["S", "4f", "1/3", "2/3", 0.5895]], "relaxed_in": "r²SCAN+rVV10", "starting_structure": "a calculated one from the Materials Project"}, "values": {"mean_charges_e": {"Cs": 0.78, "Yb": 1.88, "S": -1.33}, "mean_basin_volumes_Å3": {"Cs": 34.5, "Yb": 14.7, "S": 31.2}}, "ground_state": {"method": "r²SCAN+rVV10", "program": "our DFT code", "energy_above_hull_meV_per_atom": 0, "magnetic_order": "antiferromagnetic"}, "notes_on_the_results": {"notes": ["The remaining notes are on the crystal's structure and ground state.", "With an open 4f shell on Yb, the crystal may really have a gap: in our tests r²SCAN left none in NaYbS₂, to which HSE06 gave 2.2 eV."]}, "run_times": {"this_property": ["Our DFT code, r²SCAN+rVV10 single point with Bader charges (16 atoms, 288 k-points, spin-polarised): 2.3 min on 16 vCPUs (AMD EPYC)."]}}